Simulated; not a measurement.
{"formula": "Ag4NiF6", "space_group": "P4/mnc", "property": "refractive index and optical absorption", "method": {"name": "r²SCAN+U by independent particles, moved to HSE06's gap, without excitons, local fields, phonons or spin–orbit coupling", "program": "dft", "known_error": "We have no test on magnets, and in our tests on 54 other crystals with direct gaps over 1.2 eV, it missed the refractive index measured below the gap by 3% on average."}, "notes": ["The onsets share the error of HSE06's gap. In our tests on 44 magnetic insulators of 3d metals, HSE06 missed the measured gap, mostly an edge of absorption, by 0.7 eV on average, and was usually too wide.", "The remaining notes are on the crystal's structure and ground state.", "In our tests on five chlorides and bromides, the gap in r²SCAN with a U was up to 1.5 eV too narrow. We have tested no fluoride, whose gap may be several eV too narrow.", "r²SCAN+U can choose the wrong magnetic order, or give one to a crystal that really has none."], "caution": "Some of these results are doubtful; see the notes after them.", "structure": {"cell": {"a": 6.529, "c": 7.132}, "sites": [["Ag", "8g", 0.1515, 0.6515, 0.25], ["Ni", "2a", 0, 0, 0], ["F", "4e", 0, 0, 0.2771], ["F", "8h", 0.1019, 0.2927, 0]], "relaxed_in": "r²SCAN+U (U = 2.4 eV on Ni)", "starting_structure": "a calculated one from the Alexandria database"}, "values": {"refractive_index_at_long_wavelengths": 1.77, "electronic_permittivity": 3.15, "refractive_index_at_589_nm": 1.81, "refractive_index_at_589_nm_by_polarisation": {"across c": 1.82, "along c": 1.79}, "birefringence_at_long_wavelengths": 0.028, "birefringence_at_589_nm": 0.03, "abbe_number": null, "onset_of_direct_absorption_at_1_per_μm_eV": 3.48, "onset_above_band_gap_eV": 0.91, "onset_of_direct_absorption_at_10_per_μm_eV": 4.89, "direct_absorption_at_589_nm_per_μm": 0, "efficiency_of_an_ideal_solar_cell_0.5_μm_thick_by_direct_absorption_percent": 1.7}, "ground_state": {"method": "r²SCAN+U", "program": "dft", "energy_above_hull_meV_per_atom": 51, "magnetic_order": "ferromagnetic", "kind_of_order_is_decided_in_this_method": false}, "notes_on_the_results": {"notes": ["Every transition is moved up by 1.40 eV, which makes the least direct gap 2.58 eV, as in HSE06. That is also its band gap, to within 0.02 eV.", "The transition across r²SCAN+U's least direct gap, at Γ, is forbidden or nearly so: its Kane energy 2|p|²/m is under 0.01 eV. The first transition at that point whose mean Kane energy is 1 eV or more lies 2.75 eV higher.", "Direct absorption that is under 1 per μm, but can still matter in a thick piece, begins at the least direct gap of 2.58 eV.", "The polarisations' onsets lie close together: their spread, from where one reaches 1 per μm to where all do, is 0.03 eV.", "Up to 10 eV, the mean ε₂, smoothed by 0.1 eV, has peaks of 1.8 at 6.8 eV and 2.4 at 8.9 eV.", "The mean index rises by 0.0309 from 656 to 486 nm, for an Abbe number of 26.3, which doesn't count, since the crystal absorbs at or near those wavelengths.", "Sunlight (AM1.5G) offers 5.3 mA/cm² above the band gap of 2.57 eV, of which a film 500 nm thick on a mirror, with no reflection at its front, absorbs 0.8. With only the radiative loss of a perfect absorber with that gap, a film's efficiency would be 1.7%. That is as uncertain as the absorption near the edge.", "The shift exceeds the gap that it corrects, so the strength of the absorption near the edge is uncertain. Where that absorption is strong, the index is uncertain too, even at long wavelengths. In a magnet one shift for all transitions is crude, and those within an ion's own shell, which colour many such crystals, are missing.", "The remaining notes are on the crystal's structure and ground state.", "The magnetic order is undecided, since the lowest states are too close to rank with confidence."]}, "run_times": {"this_property": ["HSE06 single point (22 atoms, 32 k-points, spin-polarised): 33 s on 16 vCPUs (AMD EPYC).", "r²SCAN+U single point with independent-particle optics (22 atoms, 128 k-points, 214 bands, k·p interpolation between the k-points, spin-polarised): 58 s on 16 vCPUs (AMD EPYC).", "r²SCAN+U single point with independent-particle optics (22 atoms, 128 k-points, 1 k-point for the optics, 39 empty bands, spin-polarised): 42 s on 16 vCPUs (AMD EPYC).", "Together these used 35 vCPU-minutes."]}}